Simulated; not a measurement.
{"material": "Ag on InAlAs₂(001)", "family": "semiconductors under one contact", "design": {"semiconductor": "InAlAs2", "face": "(001)", "contact": "Ag"}, "name": "Ag on InAlAs₂(001)", "semiconductor": "InAlAs2", "semiconductor_face": "(001)", "contact": "Ag", "contact_structure": "fcc", "contact_space_group": "Fm-3m", "spin": "none, so any magnetic order is left out", "terminating_element": null, "segregated_element": null, "method": "Periodic cells of alternating semiconductor and contact, each with two interfaces and its own orientation of the contact, which takes the strain. The learned potential PET-MAD chose each cell's endings and arrangement. Our DFT code then relaxed all but the semiconductor's middle in r²SCAN (PAW, 480 eV). A barrier joins r²SCAN's Fermi level to the bulk's HSE06 band edges through the electrostatic potential in that middle, with spin–orbit coupling in the valence edge. It and the interface energy are means of the cell's two interfaces. The interface energy is against the bulk semiconductor and the strained contact, whose strain energy is the learned potential's, at the chemical potentials given, which are in the middle of any range that is left free, and against the pure element for any added atoms. That with no reservoir has each cell at the potentials that favour it least, of those that the two crystals allow with the difference between the two mixed elements held as given. A relaxation has settled once its forces are under 0.12 eV/Å and the next step promises under 0.03 eV, or once they are under 0.35 eV/Å and two steps have gained under 0.03 eV.", "check_against_measurements": {"summary": "The calculated electron barriers were compared with 84 published values, for cleanly laid metals and a few silicides on 16 semiconductors, and their difference between two semiconductors under one contact was 0.42 eV off (root mean square), or 0.38 eV without two partly finished cases. Diamond, SiC, GaN and ZnO were then set aside, as their barriers had been 0.6 to 1.2 eV off in separate checks of changing the contact, and on the other eleven it was 0.30 eV off, against 0.58 eV for predicting none, with barriers that were 0.16 eV too low on average, and nearly 0.4 eV on ZnS, ZnTe and CdTe. The difference between two contacts on one III–V crystal was worse than predicting none, and so was that between two nitrides or other such compounds on Si or Ge. On Ge, counting a later comparison, six of the seven contacts that were calculated under 0.35 eV measure 0.49 to 0.60. The ordered alloys, InAs, GaSb, AlSb, AlP, BP, BAs, BeTe, CdSe, the polar faces of CdS, compound contacts on any of these but Si and Ge, hole barriers, interface energies and the effect of changing the face are unchecked.", "properties": {"electron barrier": {"bar": "missed, with an error in a change of 0.42 eV, against a bar of 0.40 and 1.50 for predicting no change, once two partly finished cases are counted", "least_change_taken_as_resolved": "0.45 eV"}}, "failed": {"a barrier's change between two contacts on one III–V crystal": "an error in a change of 0.22 eV, against a bar of 0.40 and 0.17 for predicting no change", "a barrier's change between two nitrides or other such compounds on Si or Ge": "an error in a change of 0.36 eV, against a bar of 0.40 and 0.26 for predicting no change"}}, "notes": ["arsenic's chemical potential is against its layers as r²SCAN relaxed them, which lie much further apart than in grey arsenic", "every interface is clean and at 0 K; the search lets the outer 3 to 4 Å of each crystal mix, which for a reactive metal can take up most or all of the contact, as that may be only 11 Å thick", "the search is short and can miss the lowest arrangement, and the barriers have no image lowering or band bending", "the k-mesh is shifted to leave out the zone's centre, so states at a band's very edge aren't sampled; a negative barrier means that the Fermi level lies in the band, and its size is rough", "VASP supplied the band edges' small steps from the k-mesh to the true extrema, and the spin–orbit shift", "the two mixed elements' chemical potentials differ as the energies of formation of InAs and AlAs do, or as nearly as the contact allows", "InAlAs₂ is an ordered crystal, which stands for the alloy with equal parts"], "caution": "Some of these results are doubtful; see the notes after them.", "electron_barrier_eV": 0.62, "hole_barrier_eV": 0.74, "hse06_band_gap_eV": 1.36, "interface_energy_J_per_m2": 0.76, "interface_energy_with_no_reservoir_J_per_m2": 0.89, "values_are": "means over the cells", "cells_without_a_result": 0, "barrier_standard_error_eV": 0.07, "barrier_standard_error_is": "from the 0.14 eV by which such a contact's cells usually scatter", "chemical_potentials_against_the_elements_eV": {"In": -0.37, "Al": -0.85, "As": -0.37, "Ag": 0.0}, "cells": [{"contact_face": "(100)", "contact_strains_percent": [1.2, 1.2], "area_angstrom2": 69.1, "formula": "Ag59Al16As32In20", "electron_barrier_eV": 0.58, "hole_barrier_eV": 0.78, "interface_energy_J_per_m2": 0.69, "k_mesh": [4, 4, 1], "largest_force_eV_per_angstrom": 0.042, "relaxation_settled": true, "thickest_mixed_layer_angstrom": 0.0, "contact_atoms": 59, "contact_atoms_over_3.6_angstrom_from_the_semiconductors": 40, "structure_from_the_learned_potential": {"lattice_angstrom": [[8.311, 0.0, 0.0], [0.0, 8.311, 0.0], [-0.002, 4.121, 40.275]], "species": ["Ag", "Ag", "Ag", "Ag", "Ag", "Ag", "Ag", "Ag", "Ag", "Ag", "Ag", "Ag", "Ag", "Ag", "Ag", "Ag", "Ag", "In", "In", "In", "In", "As", "As", "As", "As", "Al", "Al", "Al", "Al", "As", "As", "As", "As", "In", "In", "In", "In", "As", "As", "As", "As", "Al", "Al", "Al", "Al", "As", "As", "As", "As", "In", "In", "In", "In", "As", "As", "As", "As", "Al", "Al", "Al", "Al", "As", "As", "As", "As", "In", "In", "In", "In", "As", "As", "As", "As", "Al", "Al", "Al", "Al", "As", "As", "As", "As", "In", "In", "In", "In", "Ag", "Ag", "Ag", "Ag", "Ag", "Ag", "Ag", "Ag", "Ag", "Ag", "Ag", "Ag", "Ag", "Ag", "Ag", "Ag", "Ag", "Ag", "Ag", "Ag", "Ag", "Ag", "Ag", "Ag", "Ag", "Ag", "Ag", "Ag", "Ag", "Ag", "Ag", "Ag", "Ag", "Ag", "Ag", "Ag", "Ag", "Ag", "Ag", "Ag", "Ag", "Ag"], "cartesian_positions_angstrom": [[8.313, 4.169, -14.445], [4.158, 4.168, -14.44], [4.158, 0.013, -14.432], [2.073, 2.088, -14.436], [2.072, 6.25, -14.435], [6.242, 6.25, -14.435], [6.242, 2.089, -14.434], [8.312, 0.013, -14.421], [4.158, 6.235, -12.458], [4.156, 2.102, -12.456], [8.314, 2.1, -12.424], [8.312, 6.24, -12.424], [2.077, 4.169, -12.369], [6.238, 4.168, -12.365], [2.007, 0.014, -12.315], [6.305, 0.014, -12.312], [4.151, 0.011, -10.49], [6.243, 2.257, -10.318], [6.244, 6.079, -10.317], [2.072, 6.072, -10.318], [2.072, 2.271, -10.317], [4.158, 6.206, -8.598], [4.159, 2.115, -8.599], [8.314, 2.085, -8.656], [8.314, 6.233, -8.653], [0.006, 0.004, -7.294], [0.003, 4.159, -7.29], [4.161, 8.316, -7.247], [4.158, 4.161, -7.199], [6.249, 0.001, -5.92], [6.255, 4.156, -5.906], [2.072, 0.001, -5.92], [2.061, 4.156, -5.906], [6.233, 6.233, -4.298], [6.233, 2.078, -4.298], [2.078, 6.233, -4.298], [2.078, 2.078, -4.298], [0.0, 6.233, -2.695], [0.0, 2.078, -2.695], [4.156, 6.233, -2.695], [4.156, 2.078, -2.695], [0.0, 0.0, -1.348], [0.0, 4.156, -1.348], [4.156, 8.311, -1.348], [4.156, 4.156, -1.348], [6.233, 0.0, 0.0], [6.233, 4.156, 0.0], [2.078, 0.0, 0.0], [2.078, 4.156, 0.0], [6.233, 6.233, 1.603], [6.233, 2.078, 1.603], [2.078, 6.233, 1.603], [2.078, 2.078, 1.603], [0.0, 6.233, 3.206], [0.0, 2.078, 3.206], [4.156, 6.233, 3.206], [4.156, 2.078, 3.206], [0.0, 0.0, 4.554], [0.0, 4.156, 4.554], [4.156, 8.311, 4.554], [4.156, 4.156, 4.554], [6.233, -0.006, 5.912], [6.233, 4.15, 5.907], [2.078, -0.006, 5.912], [2.078, 4.15, 5.907], [2.073, 6.225, 7.503], [6.229, 6.225, 7.503], [2.074, 2.074, 7.503], [6.23, 2.074, 7.503], [8.309, 2.087, 9.122], [8.308, 6.203, 9.122], [4.153, 2.087, 9.122], [4.152, 6.203, 9.122], [8.309, 8.301, 10.419], [4.153, 8.301, 10.419], [8.307, 4.145, 10.504], [4.152, 4.145, 10.504], [6.23, 8.289, 11.808], [2.074, 8.289, 11.808], [6.228, 4.136, 11.861], [2.073, 4.136, 11.861], [6.228, 2.115, 13.582], [2.072, 2.115, 13.582], [6.226, 6.153, 13.584], [2.07, 6.153, 13.584], [4.15, 8.29, 13.757], [8.306, 8.29, 13.758], [4.148, 6.147, 15.62], [4.149, 2.125, 15.62], [8.305, 6.147, 15.621], [8.304, 2.125, 15.62], [2.072, 4.135, 15.733], [6.228, 4.136, 15.733], [6.227, 8.293, 15.77], [2.072, 8.295, 15.77], [8.306, 4.136, 17.729], [4.15, 4.136, 17.729], [8.306, 8.292, 17.728], [6.228, 2.065, 17.736], [2.073, 6.208, 17.735], [4.15, 8.292, 17.728], [6.228, 6.208, 17.736], [2.072, 2.066, 17.737], [2.074, 4.136, 19.764], [8.308, 2.059, 19.758], [2.074, 8.292, 19.752], [8.308, 6.212, 19.758], [6.229, 4.136, 19.764], [4.152, 2.059, 19.758], [6.229, 8.292, 19.752], [4.152, 6.212, 19.757], [8.309, 4.136, 21.786], [6.23, 2.056, 21.787], [8.309, 8.291, 21.785], [6.23, 6.215, 21.787], [4.153, 4.136, 21.789], [2.077, 2.056, 21.787], [4.153, 8.291, 21.789], [2.077, 6.215, 21.787], [6.234, 4.135, 23.818], [4.154, 2.059, 23.82], [6.233, 8.291, 23.816], [4.155, 6.211, 23.82], [2.074, 4.135, 23.819], [8.31, 2.06, 23.81], [2.076, 8.291, 23.817], [8.31, 6.209, 23.811]]}, "structure_relaxed_in_r2scan": {"lattice_angstrom": [[8.311, 0.0, 0.0], [0.0, 8.311, 0.0], [-0.002, 4.116, 40.176]], "species": ["Ag", "Ag", "Ag", "Ag", "Ag", "Ag", "Ag", "Ag", "Ag", "Ag", "Ag", "Ag", "Ag", "Ag", "Ag", "Ag", "Ag", "In", "In", "In", "In", "As", "As", "As", "As", "Al", "Al", "Al", "Al", "As", "As", "As", "As", "In", "In", "In", "In", "As", "As", "As", "As", "Al", "Al", "Al", "Al", "As", "As", "As", "As", "In", "In", "In", "In", "As", "As", "As", "As", "Al", "Al", "Al", "Al", "As", "As", "As", "As", "In", "In", "In", "In", "As", "As", "As", "As", "Al", "Al", "Al", "Al", "As", "As", "As", "As", "In", "In", "In", "In", "Ag", "Ag", "Ag", "Ag", "Ag", "Ag", "Ag", "Ag", "Ag", "Ag", "Ag", "Ag", "Ag", "Ag", "Ag", "Ag", "Ag", "Ag", "Ag", "Ag", "Ag", "Ag", "Ag", "Ag", "Ag", "Ag", "Ag", "Ag", "Ag", "Ag", "Ag", "Ag", "Ag", "Ag", "Ag", "Ag", "Ag", "Ag", "Ag", "Ag", "Ag", "Ag"], "cartesian_positions_angstrom": [[8.314, 4.173, -14.441], [4.158, 4.173, -14.437], [4.158, 0.018, -14.4], [2.077, 2.087, -14.415], [2.077, 6.259, -14.415], [6.24, 6.26, -14.415], [6.239, 2.086, -14.414], [8.313, 0.017, -14.396], [4.158, 6.206, -12.457], [4.158, 2.138, -12.456], [8.314, 2.127, -12.437], [8.313, 6.218, -12.437], [2.064, 4.172, -12.355], [6.252, 4.171, -12.353], [1.98, 0.016, -12.312], [6.334, 0.016, -12.31], [4.155, 0.015, -10.555], [6.247, 2.205, -10.334], [6.247, 6.136, -10.335], [2.07, 6.13, -10.335], [2.07, 2.211, -10.334], [4.158, 6.206, -8.607], [4.158, 2.121, -8.606], [8.314, 2.08, -8.655], [8.314, 6.245, -8.654], [0.003, 0.006, -7.297], [0.002, 4.161, -7.303], [4.158, 8.318, -7.254], [4.158, 4.163, -7.206], [6.245, 0.001, -5.911], [6.255, 4.156, -5.902], [2.071, 0.001, -5.911], [2.059, 4.156, -5.902], [6.233, 6.233, -4.298], [6.233, 2.078, -4.298], [2.078, 6.233, -4.298], [2.078, 2.078, -4.298], [0.0, 6.233, -2.695], [0.0, 2.078, -2.695], [4.156, 6.233, -2.695], [4.156, 2.078, -2.695], [0.0, 0.0, -1.348], [0.0, 4.156, -1.348], [4.156, 8.311, -1.348], [4.156, 4.156, -1.348], [6.233, 0.0, 0.0], [6.233, 4.156, 0.0], [2.078, 0.0, 0.0], [2.078, 4.156, 0.0], [6.233, 6.233, 1.603], [6.233, 2.078, 1.603], [2.078, 6.233, 1.603], [2.078, 2.078, 1.603], [0.0, 6.233, 3.206], [0.0, 2.078, 3.206], [4.156, 6.233, 3.206], [4.156, 2.078, 3.206], [0.0, 0.0, 4.554], [0.0, 4.156, 4.554], [4.156, 8.311, 4.554], [4.156, 4.156, 4.554], [6.234, -0.004, 5.911], [6.235, 4.151, 5.901], [2.077, -0.004, 5.911], [2.076, 4.151, 5.901], [2.075, 6.223, 7.511], [6.234, 6.222, 7.511], [2.075, 2.078, 7.51], [6.235, 2.078, 7.51], [8.31, 2.083, 9.122], [8.31, 6.212, 9.122], [4.155, 2.09, 9.113], [4.154, 6.204, 9.113], [8.311, 8.302, 10.443], [4.155, 8.302, 10.413], [8.31, 4.146, 10.515], [4.154, 4.146, 10.516], [6.216, 8.297, 11.826], [2.095, 8.297, 11.825], [6.234, 4.141, 11.87], [2.076, 4.142, 11.871], [6.243, 2.123, 13.608], [2.067, 2.122, 13.608], [6.243, 6.156, 13.609], [2.067, 6.157, 13.609], [4.155, 8.293, 13.849], [8.31, 8.292, 13.838], [4.154, 6.114, 15.648], [4.155, 2.16, 15.647], [8.31, 6.123, 15.652], [8.31, 2.151, 15.651], [2.08, 4.136, 15.761], [6.229, 4.137, 15.761], [6.234, 8.292, 15.815], [2.075, 8.293, 15.815], [8.311, 4.136, 17.745], [4.155, 4.136, 17.756], [8.311, 8.292, 17.755], [6.238, 2.063, 17.763], [2.072, 6.209, 17.763], [4.155, 8.292, 17.755], [6.238, 6.209, 17.763], [2.072, 2.063, 17.763], [2.078, 4.136, 19.78], [8.311, 2.068, 19.758], [2.081, 8.291, 19.756], [8.311, 6.203, 19.758], [6.233, 4.135, 19.78], [4.156, 2.064, 19.754], [6.23, 8.291, 19.756], [4.156, 6.207, 19.754], [8.312, 4.135, 21.768], [6.229, 2.05, 21.765], [8.312, 8.291, 21.747], [6.23, 6.22, 21.765], [4.156, 4.135, 21.767], [2.083, 2.05, 21.765], [4.156, 8.291, 21.761], [2.083, 6.22, 21.765], [6.239, 4.134, 23.771], [4.156, 2.06, 23.763], [6.238, 8.29, 23.761], [4.157, 6.209, 23.763], [2.074, 4.134, 23.771], [8.312, 2.059, 23.747], [2.076, 8.29, 23.761], [8.312, 6.21, 23.747]]}}, {"contact_face": "(100)", "contact_strains_percent": [1.2, 1.2], "area_angstrom2": 86.3, "formula": "Ag74Al20As40In25", "electron_barrier_eV": 0.55, "hole_barrier_eV": 0.81, "interface_energy_J_per_m2": 0.8, "k_mesh": [4, 4, 1], "largest_force_eV_per_angstrom": 0.044, "relaxation_settled": true, "thickest_mixed_layer_angstrom": 0.0, "contact_atoms": 74, "contact_atoms_over_3.6_angstrom_from_the_semiconductors": 50, "structure_from_the_learned_potential": {"lattice_angstrom": [[4.156, 8.311, 0.0], [-8.311, 4.156, 0.0], [0.871, 3.769, 40.548]], "species": ["Ag", "Ag", "Ag", "Ag", "Ag", "Ag", "Ag", "Ag", "Ag", "Ag", "Ag", "Ag", "Ag", "Ag", "Ag", "Ag", "Ag", "Ag", "Ag", "Ag", "Ag", "Ag", "In", "In", "In", "In", "In", "As", "As", "As", "As", "As", "Al", "Al", "Al", "Al", "Al", "As", "As", "As", "As", "As", "In", "In", "In", "In", "In", "As", "As", "As", "As", "As", "Al", "Al", "Al", "Al", "Al", "As", "As", "As", "As", "As", "In", "In", "In", "In", "In", "As", "As", "As", "As", "As", "Al", "Al", "Al", "Al", "Al", "As", "As", "As", "As", "As", "In", "In", "In", "In", "In", "As", "As", "As", "As", "As", "Al", "Al", "Al", "Al", "Al", "As", "As", "As", "As", "As", "In", "In", "In", "In", "In", "Ag", "Ag", "Ag", "Ag", "Ag", "Ag", "Ag", "Ag", "Ag", "Ag", "Ag", "Ag", "Ag", "Ag", "Ag", "Ag", "Ag", "Ag", "Ag", "Ag", "Ag", "Ag", "Ag", "Ag", "Ag", "Ag", "Ag", "Ag", "Ag", "Ag", "Ag", "Ag", "Ag", "Ag", "Ag", "Ag", "Ag", "Ag", "Ag", "Ag", "Ag", "Ag", "Ag", "Ag", "Ag", "Ag", "Ag", "Ag", "Ag", "Ag", "Ag", "Ag"], "cartesian_positions_angstrom": [[-4.739, 3.955, -14.652], [-7.695, 4.347, -14.655], [-1.822, 3.548, -14.649], [1.853, 8.909, -14.65], [-1.02, 9.325, -14.606], [1.051, 3.127, -14.606], [1.446, 5.995, -14.589], [-1.416, 6.458, -14.585], [-3.95, 9.725, -14.569], [-4.326, 6.881, -14.566], [-2.268, 11.033, -12.654], [-3.526, 2.29, -12.654], [-6.017, 5.575, -12.65], [-0.606, 1.85, -12.652], [3.093, 7.276, -12.609], [-3.06, 5.176, -12.599], [-5.636, 8.474, -12.505], [-2.638, 8.136, -12.502], [0.274, 7.678, -12.471], [-0.236, 4.778, -12.468], [-7.709, 4.258, -10.634], [-4.737, 4.043, -10.632], [2.045, 5.997, -10.335], [-2.042, 6.467, -10.322], [-2.07, 2.101, -10.314], [-6.217, 6.922, -10.206], [-2.087, 9.695, -10.201], [-4.174, 10.374, -8.649], [-4.135, 6.256, -8.643], [0.014, 10.349, -8.625], [-0.003, 2.129, -8.626], [0.004, 6.236, -8.652], [-4.179, 4.165, -7.285], [-4.152, 8.317, -7.231], [0.03, -0.001, -7.288], [-0.03, 4.199, -7.238], [0.04, 8.277, -7.242], [-6.231, 4.156, -5.918], [-6.246, 8.311, -5.908], [2.114, 8.313, -5.914], [-2.106, 4.155, -5.913], [-2.056, 8.312, -5.91], [-2.078, 10.389, -4.298], [-6.233, 6.233, -4.298], [2.078, 6.233, -4.298], [-2.078, 2.078, -4.298], [-2.078, 6.233, -4.298], [-4.156, 2.078, -2.695], [-4.156, 6.233, -2.695], [-4.156, 10.389, -2.695], [0.0, 2.078, -2.695], [0.0, 6.233, -2.695], [-4.156, 4.156, -1.348], [-4.156, 8.311, -1.348], [0.0, 0.0, -1.348], [0.0, 4.156, -1.348], [0.0, 8.311, -1.348], [-6.233, 4.156, 0.0], [-6.233, 8.311, 0.0], [2.078, 8.311, 0.0], [-2.078, 4.156, 0.0], [-2.078, 8.311, 0.0], [-2.078, 10.389, 1.603], [-6.233, 6.233, 1.603], [2.078, 6.233, 1.603], [-2.078, 2.078, 1.603], [-2.078, 6.233, 1.603], [-4.156, 2.078, 3.206], [-4.156, 6.233, 3.206], [-4.156, 10.389, 3.206], [0.0, 2.078, 3.206], [0.0, 6.233, 3.206], [-4.156, 4.156, 4.554], [-4.156, 8.311, 4.554], [0.0, 0.0, 4.554], [0.0, 4.156, 4.554], [0.0, 8.311, 4.554], [-6.234, 4.147, 5.907], [-6.234, 8.3, 5.908], [2.078, 8.304, 5.91], [-2.077, 4.157, 5.906], [-2.078, 8.309, 5.907], [-2.081, 2.078, 7.498], [-2.081, 6.234, 7.506], [-6.234, 6.221, 7.507], [2.074, 6.221, 7.503], [-2.081, 10.384, 7.509], [-0.004, 2.056, 9.114], [-4.157, 10.348, 9.123], [-4.155, 2.101, 9.122], [-0.003, 6.245, 9.12], [-4.155, 6.218, 9.13], [-0.004, 4.149, 10.439], [4.118, 8.272, 10.444], [0.039, 8.341, 10.452], [-4.16, 8.274, 10.49], [-4.147, 4.165, 10.497], [-2.034, 8.303, 11.835], [-6.28, 4.134, 11.833], [2.059, 4.151, 11.843], [2.082, 8.295, 11.859], [-2.061, 4.107, 11.869], [-1.353, 6.203, 13.404], [-6.894, 6.231, 13.417], [1.882, 6.242, 13.523], [-2.113, 10.383, 13.521], [-1.806, 2.01, 13.551], [-4.214, 4.768, 13.824], [-4.005, 7.741, 13.844], [3.584, 8.091, 15.67], [0.684, 8.595, 15.681], [0.216, 5.682, 15.707], [-0.123, 2.69, 15.715], [-5.127, 9.423, 15.803], [-3.077, 3.107, 15.811], [-5.957, 3.556, 15.845], [-5.533, 6.457, 15.85], [-2.681, 6.049, 15.862], [-2.239, 8.943, 15.868], [1.479, 3.994, 17.767], [-1.368, 4.368, 17.775], [1.902, 6.904, 17.787], [-1.793, 1.456, 17.795], [-7.234, 5.214, 17.808], [-0.965, 7.296, 17.814], [-3.499, 10.654, 17.85], [-0.551, 10.175, 17.856], [-3.911, 7.734, 17.856], [-4.303, 4.779, 17.86], [-2.636, 6.045, 19.834], [-3.037, 3.131, 19.844], [0.69, 8.532, 19.861], [0.263, 5.63, 19.843], [-5.568, 6.474, 19.834], [-5.972, 3.557, 19.855], [-2.237, 8.958, 19.854], [-0.145, 2.726, 19.84], [3.578, 8.132, 19.859], [-5.165, 9.383, 19.842], [-4.307, 4.808, 21.866], [-0.568, 10.207, 21.864], [-0.988, 7.296, 21.875], [-1.396, 4.386, 21.874], [-7.212, 5.219, 21.878], [-3.481, 10.621, 21.877], [-3.899, 7.714, 21.876], [-1.807, 1.477, 21.876], [1.926, 6.873, 21.887], [1.51, 3.966, 21.886], [-5.968, 3.557, 23.909], [-2.22, 8.981, 23.906], [-2.646, 6.052, 23.896], [-3.069, 3.131, 23.89], [3.592, 8.122, 23.914], [-5.131, 9.382, 23.919], [-5.558, 6.452, 23.919], [0.685, 8.553, 23.891], [0.261, 5.63, 23.898], [-0.161, 2.701, 23.911]]}, "structure_relaxed_in_r2scan": {"lattice_angstrom": [[4.156, 8.311, 0.0], [-8.311, 4.156, 0.0], [0.875, 3.766, 40.613]], "species": ["Ag", "Ag", "Ag", "Ag", "Ag", "Ag", "Ag", "Ag", "Ag", "Ag", "Ag", "Ag", "Ag", "Ag", "Ag", "Ag", "Ag", "Ag", "Ag", "Ag", "Ag", "Ag", "In", "In", "In", "In", "In", "As", "As", "As", "As", "As", "Al", "Al", "Al", "Al", "Al", "As", "As", "As", "As", "As", "In", "In", "In", "In", "In", "As", "As", "As", "As", "As", "Al", "Al", "Al", "Al", "Al", "As", "As", "As", "As", "As", "In", "In", "In", "In", "In", "As", "As", "As", "As", "As", "Al", "Al", "Al", "Al", "Al", "As", "As", "As", "As", "As", "In", "In", "In", "In", "In", "As", "As", "As", "As", "As", "Al", "Al", "Al", "Al", "Al", "As", "As", "As", "As", "As", "In", "In", "In", "In", "In", "Ag", "Ag", "Ag", "Ag", "Ag", "Ag", "Ag", "Ag", "Ag", "Ag", "Ag", "Ag", "Ag", "Ag", "Ag", "Ag", "Ag", "Ag", "Ag", "Ag", "Ag", "Ag", "Ag", "Ag", "Ag", "Ag", "Ag", "Ag", "Ag", "Ag", "Ag", "Ag", "Ag", "Ag", "Ag", "Ag", "Ag", "Ag", "Ag", "Ag", "Ag", "Ag", "Ag", "Ag", "Ag", "Ag", "Ag", "Ag", "Ag", "Ag", "Ag", "Ag"], "cartesian_positions_angstrom": [[-4.728, 3.963, -14.67], [-7.719, 4.339, -14.666], [-1.816, 3.544, -14.652], [1.846, 8.919, -14.662], [-1.011, 9.339, -14.62], [1.038, 3.12, -14.617], [1.452, 6.003, -14.594], [-1.426, 6.466, -14.596], [-3.951, 9.729, -14.569], [-4.333, 6.886, -14.571], [-2.262, 11.045, -12.666], [-3.51, 2.298, -12.642], [-6.025, 5.57, -12.661], [-0.613, 1.847, -12.631], [3.093, 7.281, -12.586], [-3.061, 5.189, -12.596], [-5.655, 8.474, -12.497], [-2.635, 8.147, -12.497], [0.276, 7.671, -12.494], [-0.24, 4.788, -12.504], [-7.672, 4.27, -10.639], [-4.761, 4.038, -10.646], [2.029, 6.024, -10.326], [-2.025, 6.454, -10.322], [-2.074, 2.038, -10.285], [-6.199, 6.906, -10.202], [-2.1, 9.714, -10.201], [-4.187, 10.386, -8.632], [-4.116, 6.249, -8.623], [0.004, 10.356, -8.603], [0.004, 2.119, -8.604], [0.004, 6.232, -8.622], [-4.172, 4.164, -7.268], [-4.149, 8.316, -7.23], [0.024, 0.0, -7.269], [-0.027, 4.19, -7.229], [0.034, 8.279, -7.231], [-6.23, 4.156, -5.906], [-6.242, 8.311, -5.901], [2.109, 8.313, -5.901], [-2.104, 4.155, -5.899], [-2.059, 8.313, -5.899], [-2.078, 10.389, -4.298], [-6.233, 6.233, -4.298], [2.078, 6.233, -4.298], [-2.078, 2.078, -4.298], [-2.078, 6.233, -4.298], [-4.156, 2.078, -2.695], [-4.156, 6.233, -2.695], [-4.156, 10.389, -2.695], [0.0, 2.078, -2.695], [0.0, 6.233, -2.695], [-4.156, 4.156, -1.348], [-4.156, 8.311, -1.348], [0.0, 0.0, -1.348], [0.0, 4.156, -1.348], [0.0, 8.311, -1.348], [-6.233, 4.156, 0.0], [-6.233, 8.311, 0.0], [2.078, 8.311, 0.0], [-2.078, 4.156, 0.0], [-2.078, 8.311, 0.0], [-2.078, 10.389, 1.603], [-6.233, 6.233, 1.603], [2.078, 6.233, 1.603], [-2.078, 2.078, 1.603], [-2.078, 6.233, 1.603], [-4.156, 2.078, 3.206], [-4.156, 6.233, 3.206], [-4.156, 10.389, 3.206], [0.0, 2.078, 3.206], [0.0, 6.233, 3.206], [-4.156, 4.156, 4.554], [-4.156, 8.311, 4.554], [0.0, 0.0, 4.554], [0.0, 4.156, 4.554], [0.0, 8.311, 4.554], [-6.233, 4.149, 5.9], [-6.234, 8.3, 5.901], [2.078, 8.307, 5.904], [-2.076, 4.16, 5.9], [-2.078, 8.309, 5.901], [-2.073, 2.081, 7.5], [-2.074, 6.235, 7.509], [-6.233, 6.222, 7.508], [2.078, 6.221, 7.502], [-2.076, 10.384, 7.504], [0.001, 2.059, 9.106], [-4.154, 10.351, 9.102], [-4.151, 2.102, 9.1], [0.004, 6.24, 9.107], [-4.153, 6.222, 9.111], [-0.001, 4.148, 10.436], [4.126, 8.272, 10.431], [0.042, 8.339, 10.43], [-4.152, 8.281, 10.467], [-4.146, 4.164, 10.472], [-2.032, 8.308, 11.796], [-6.267, 4.146, 11.808], [2.077, 4.171, 11.823], [2.086, 8.302, 11.822], [-2.069, 4.104, 11.835], [-1.364, 6.2, 13.385], [-6.89, 6.25, 13.402], [1.864, 6.263, 13.506], [-2.095, 10.38, 13.481], [-1.857, 2.01, 13.533], [-4.233, 4.795, 13.836], [-4.0, 7.703, 13.841], [3.566, 8.089, 15.68], [0.681, 8.607, 15.689], [0.202, 5.689, 15.695], [-0.133, 2.675, 15.688], [-5.137, 9.424, 15.773], [-3.08, 3.104, 15.798], [-5.964, 3.536, 15.819], [-5.531, 6.45, 15.85], [-2.686, 6.056, 15.858], [-2.254, 8.95, 15.838], [1.472, 3.985, 17.759], [-1.374, 4.372, 17.766], [1.895, 6.899, 17.773], [-1.796, 1.463, 17.79], [-7.23, 5.202, 17.802], [-0.98, 7.309, 17.806], [-3.5, 10.663, 17.842], [-0.562, 10.164, 17.851], [-3.925, 7.752, 17.854], [-4.301, 4.76, 17.853], [-2.64, 6.043, 19.834], [-3.04, 3.124, 19.844], [0.689, 8.529, 19.862], [0.256, 5.63, 19.846], [-5.576, 6.47, 19.838], [-5.981, 3.561, 19.876], [-2.242, 8.966, 19.868], [-0.143, 2.723, 19.839], [3.578, 8.132, 19.869], [-5.172, 9.389, 19.85], [-4.31, 4.81, 21.883], [-0.568, 10.218, 21.892], [-0.999, 7.302, 21.884], [-1.389, 4.377, 21.879], [-7.223, 5.224, 21.905], [-3.486, 10.607, 21.914], [-3.906, 7.706, 21.895], [-1.81, 1.475, 21.898], [1.922, 6.876, 21.91], [1.518, 3.974, 21.902], [-5.975, 3.563, 23.948], [-2.216, 8.98, 23.943], [-2.644, 6.05, 23.917], [-3.069, 3.137, 23.928], [3.589, 8.121, 23.963], [-5.136, 9.385, 23.966], [-5.559, 6.449, 23.956], [0.687, 8.55, 23.936], [0.256, 5.634, 23.92], [-0.165, 2.702, 23.942]]}}, {"contact_face": "(110)", "contact_strains_percent": [1.2, -4.6], "area_angstrom2": 69.1, "formula": "Ag50Al16As35In20", "electron_barrier_eV": 0.68, "hole_barrier_eV": 0.68, "interface_energy_J_per_m2": 0.84, "k_mesh": [4, 2, 1], "largest_force_eV_per_angstrom": 0.032, "relaxation_settled": true, "thickest_mixed_layer_angstrom": 0.0, "contact_atoms": 50, "contact_atoms_over_3.6_angstrom_from_the_semiconductors": 31, "structure_from_the_learned_potential": {"lattice_angstrom": [[4.156, 4.156, 0.0], [-8.311, 8.311, 0.0], [-2.692, 2.693, 39.046]], "species": ["Ag", "Ag", "Ag", "Ag", "Ag", "Ag", "Ag", "Ag", "Ag", "Ag", "Ag", "Ag", "Ag", "Ag", "Ag", "Ag", "Ag", "Ag", "As", "As", "As", "In", "In", "In", "In", "As", "As", "As", "As", "Al", "Al", "Al", "Al", "As", "As", "As", "As", "In", "In", "In", "In", "As", "As", "As", "As", "Al", "Al", "Al", "Al", "As", "As", "As", "As", "In", "In", "In", "In", "As", "As", "As", "As", "Al", "Al", "Al", "Al", "As", "As", "As", "As", "In", "In", "In", "In", "As", "As", "As", "As", "Al", "Al", "Al", "Al", "As", "As", "As", "As", "In", "In", "In", "In", "Ag", "Ag", "Ag", "Ag", "Ag", "Ag", "Ag", "Ag", "Ag", "Ag", "Ag", "Ag", "Ag", "Ag", "Ag", "Ag", "Ag", "Ag", "Ag", "Ag", "Ag", "Ag", "Ag", "Ag", "Ag", "Ag", "Ag", "Ag", "Ag", "Ag", "Ag", "Ag"], "cartesian_positions_angstrom": [[1.676, 2.456, -16.042], [-1.695, 10.014, -16.046], [-3.792, 7.927, -16.033], [3.778, 4.537, -16.027], [1.009, 7.28, -15.984], [-1.03, 5.194, -15.983], [-4.164, 10.387, -14.665], [-6.24, 8.314, -14.618], [-0.768, 2.784, -14.495], [-3.406, 5.528, -14.491], [1.38, 4.887, -14.476], [-1.402, 7.583, -14.473], [1.756, 2.379, -13.148], [-5.932, 5.941, -13.149], [3.848, 4.45, -12.933], [-3.864, 8.014, -12.93], [-3.184, 3.24, -12.825], [-0.99, 5.064, -12.82], [-6.24, 8.311, -11.785], [1.503, 4.607, -11.716], [-1.512, 7.872, -11.714], [2.017, 2.287, -10.21], [-2.008, 10.183, -10.203], [-2.125, 2.646, -10.16], [-2.032, 5.671, -10.164], [-4.153, 10.395, -8.694], [-0.039, 2.12, -8.613], [-4.109, 6.203, -8.609], [-0.002, 6.24, -8.546], [-0.041, 8.305, -7.211], [-4.17, 8.317, -7.297], [0.018, 0.009, -7.299], [0.047, 4.174, -7.215], [-2.12, 8.323, -5.899], [-6.232, 8.312, -5.931], [2.124, 4.145, -5.9], [-2.074, 4.156, -5.902], [-2.078, 6.233, -4.298], [-6.233, 6.233, -4.298], [2.078, 2.078, -4.298], [2.078, 6.233, -4.298], [0.0, 6.233, -2.695], [-4.156, 6.233, -2.695], [-4.156, 10.389, -2.695], [0.0, 2.078, -2.695], [0.0, 8.311, -1.348], [-4.156, 8.311, -1.348], [0.0, 0.0, -1.348], [0.0, 4.156, -1.348], [-2.078, 8.311, 0.0], [-6.233, 8.311, 0.0], [2.078, 4.156, 0.0], [-2.078, 4.156, 0.0], [-2.078, 6.233, 1.603], [-6.233, 6.233, 1.603], [2.078, 2.078, 1.603], [2.078, 6.233, 1.603], [0.0, 6.233, 3.206], [-4.156, 6.233, 3.206], [-4.156, 10.389, 3.206], [0.0, 2.078, 3.206], [0.0, 8.311, 4.554], [-4.156, 8.311, 4.554], [0.0, 0.0, 4.554], [0.0, 4.156, 4.554], [-2.076, 8.306, 5.908], [-6.233, 8.303, 5.897], [2.075, 4.149, 5.906], [-2.078, 4.149, 5.915], [-6.227, 10.377, 7.497], [-2.091, 10.388, 7.503], [-2.075, 6.232, 7.513], [2.071, 6.222, 7.513], [0.013, 2.014, 9.109], [-4.169, 6.275, 9.112], [-4.161, 10.384, 9.123], [-0.001, 6.217, 9.143], [-4.165, 4.2, 10.427], [0.017, 4.079, 10.434], [-4.184, 8.338, 10.498], [-4.143, 12.428, 10.506], [-2.078, 4.118, 11.752], [-2.074, 8.326, 11.824], [2.067, 4.114, 11.85], [-6.24, 8.291, 11.924], [-1.477, 6.11, 13.318], [1.508, 6.324, 13.403], [-6.023, 6.145, 13.647], [1.938, 2.116, 13.667], [3.842, 4.445, 14.065], [-3.724, 7.91, 14.099], [-3.407, 5.461, 15.435], [-0.609, 2.711, 15.443], [-4.106, 10.338, 15.506], [-6.172, 8.256, 15.591], [-1.261, 7.576, 15.626], [1.425, 4.728, 15.643], [-3.0, 3.06, 16.989], [-1.002, 5.101, 17.0], [-5.817, 5.818, 17.009], [1.79, 2.35, 17.045], [-3.735, 7.904, 17.051], [-0.277, 0.274, 17.074], [-0.624, 2.708, 18.539], [-6.158, 8.234, 18.539], [-3.399, 5.461, 18.504], [1.434, 4.789, 18.547], [-4.084, 10.314, 18.539], [-1.294, 7.539, 18.527], [-0.273, 0.27, 20.039], [-5.817, 5.808, 20.013], [-3.051, 3.053, 20.035], [1.806, 2.344, 20.03], [-3.725, 7.88, 20.022], [-0.99, 5.137, 20.037], [-4.07, 10.29, 21.537], [-1.328, 7.568, 21.544], [1.449, 4.774, 21.502], [-6.135, 8.214, 21.513], [-3.423, 5.484, 21.518], [-0.623, 2.699, 21.528]]}, "structure_relaxed_in_r2scan": {"lattice_angstrom": [[4.156, 4.156, 0.0], [-8.311, 8.311, 0.0], [-2.71, 2.721, 39.076]], "species": ["Ag", "Ag", "Ag", "Ag", "Ag", "Ag", "Ag", "Ag", "Ag", "Ag", "Ag", "Ag", "Ag", "Ag", "Ag", "Ag", "Ag", "Ag", "As", "As", "As", "In", "In", "In", "In", "As", "As", "As", "As", "Al", "Al", "Al", "Al", "As", "As", "As", "As", "In", "In", "In", "In", "As", "As", "As", "As", "Al", "Al", "Al", "Al", "As", "As", "As", "As", "In", "In", "In", "In", "As", "As", "As", "As", "Al", "Al", "Al", "Al", "As", "As", "As", "As", "In", "In", "In", "In", "As", "As", "As", "As", "Al", "Al", "Al", "Al", "As", "As", "As", "As", "In", "In", "In", "In", "Ag", "Ag", "Ag", "Ag", "Ag", "Ag", "Ag", "Ag", "Ag", "Ag", "Ag", "Ag", "Ag", "Ag", "Ag", "Ag", "Ag", "Ag", "Ag", "Ag", "Ag", "Ag", "Ag", "Ag", "Ag", "Ag", "Ag", "Ag", "Ag", "Ag", "Ag", "Ag"], "cartesian_positions_angstrom": [[1.676, 2.461, -16.052], [-1.678, 10.003, -16.067], [-3.782, 7.907, -16.043], [3.78, 4.528, -16.029], [1.013, 7.273, -15.964], [-1.022, 5.184, -15.968], [-4.154, 10.374, -14.688], [-6.234, 8.313, -14.639], [-0.765, 2.773, -14.494], [-3.4, 5.526, -14.504], [1.391, 4.89, -14.48], [-1.404, 7.58, -14.481], [1.769, 2.382, -13.182], [-5.919, 5.942, -13.187], [3.865, 4.422, -12.951], [-3.869, 8.024, -12.928], [-3.172, 3.252, -12.847], [-0.992, 5.045, -12.845], [-6.234, 8.328, -11.777], [1.525, 4.616, -11.707], [-1.526, 7.866, -11.719], [2.015, 2.308, -10.199], [-2.023, 10.182, -10.209], [-2.142, 2.657, -10.141], [-2.023, 5.656, -10.156], [-4.157, 10.394, -8.675], [-0.046, 2.119, -8.597], [-4.115, 6.2, -8.606], [-0.008, 6.239, -8.513], [-0.052, 8.311, -7.205], [-4.174, 8.311, -7.297], [0.018, 0.005, -7.293], [0.046, 4.166, -7.204], [-2.13, 8.322, -5.89], [-6.233, 8.312, -5.923], [2.127, 4.147, -5.89], [-2.08, 4.157, -5.894], [-2.078, 6.233, -4.298], [-6.233, 6.233, -4.298], [2.078, 2.078, -4.298], [2.078, 6.233, -4.298], [0.0, 6.233, -2.695], [-4.156, 6.233, -2.695], [-4.156, 10.389, -2.695], [0.0, 2.078, -2.695], [0.0, 8.311, -1.348], [-4.156, 8.311, -1.348], [0.0, 0.0, -1.348], [0.0, 4.156, -1.348], [-2.078, 8.311, 0.0], [-6.233, 8.311, 0.0], [2.078, 4.156, 0.0], [-2.078, 4.156, 0.0], [-2.078, 6.233, 1.603], [-6.233, 6.233, 1.603], [2.078, 2.078, 1.603], [2.078, 6.233, 1.603], [0.0, 6.233, 3.206], [-4.156, 6.233, 3.206], [-4.156, 10.389, 3.206], [0.0, 2.078, 3.206], [0.0, 8.311, 4.554], [-4.156, 8.311, 4.554], [0.0, 0.0, 4.554], [0.0, 4.156, 4.554], [-2.073, 8.306, 5.899], [-6.233, 8.304, 5.893], [2.075, 4.15, 5.898], [-2.077, 4.15, 5.908], [-6.227, 10.378, 7.496], [-2.08, 10.384, 7.5], [-2.062, 6.232, 7.51], [2.076, 6.221, 7.51], [0.01, 2.021, 9.094], [-4.154, 6.264, 9.09], [-4.156, 10.378, 9.099], [0.009, 6.216, 9.128], [-4.146, 4.193, 10.418], [0.015, 4.085, 10.43], [-4.176, 8.326, 10.472], [-4.127, 12.425, 10.478], [-2.065, 4.127, 11.754], [-2.063, 8.336, 11.776], [2.085, 4.098, 11.806], [-6.23, 8.285, 11.891], [-1.452, 6.145, 13.302], [1.503, 6.291, 13.358], [-6.022, 6.129, 13.627], [1.916, 2.112, 13.639], [3.81, 4.438, 14.127], [-3.711, 7.889, 14.156], [-3.394, 5.448, 15.449], [-0.62, 2.714, 15.446], [-4.112, 10.328, 15.508], [-6.18, 8.256, 15.579], [-1.268, 7.582, 15.638], [1.406, 4.74, 15.643], [-3.006, 3.059, 17.016], [-1.008, 5.103, 17.021], [-5.821, 5.826, 17.015], [1.782, 2.353, 17.039], [-3.738, 7.911, 17.063], [-0.29, 0.28, 17.072], [-0.63, 2.716, 18.556], [-6.162, 8.244, 18.526], [-3.404, 5.46, 18.514], [1.421, 4.792, 18.557], [-4.091, 10.321, 18.548], [-1.296, 7.545, 18.535], [-0.273, 0.28, 20.04], [-5.826, 5.824, 20.02], [-3.064, 3.056, 20.055], [1.807, 2.342, 20.039], [-3.73, 7.886, 20.025], [-1.0, 5.152, 20.051], [-4.073, 10.298, 21.567], [-1.342, 7.592, 21.563], [1.447, 4.773, 21.517], [-6.134, 8.214, 21.532], [-3.441, 5.505, 21.544], [-0.63, 2.715, 21.54]]}}, {"contact_face": "(110)", "contact_strains_percent": [1.2, -4.6], "area_angstrom2": 69.1, "formula": "Ag52Al16As32In19", "electron_barrier_eV": 0.68, "hole_barrier_eV": 0.68, "interface_energy_J_per_m2": 0.73, "k_mesh": [4, 4, 1], "largest_force_eV_per_angstrom": 0.019, "relaxation_settled": true, "thickest_mixed_layer_angstrom": 0.0, "contact_atoms": 52, "contact_atoms_over_3.6_angstrom_from_the_semiconductors": 33, "structure_from_the_learned_potential": {"lattice_angstrom": [[8.311, 0.0, 0.0], [0.0, 8.311, 0.0], [-0.07, -2.108, 37.942]], "species": ["Ag", "Ag", "Ag", "Ag", "Ag", "Ag", "Ag", "Ag", "Ag", "Ag", "Ag", "Ag", "Ag", "Ag", "Ag", "Ag", "In", "In", "As", "As", "As", "As", "In", "Al", "Al", "Al", "Al", "As", "As", "As", "As", "In", "In", "In", "In", "As", "As", "As", "As", "Al", "Al", "Al", "Al", "As", "As", "As", "As", "In", "In", "In", "In", "As", "As", "As", "As", "Al", "Al", "Al", "Al", "As", "As", "As", "As", "In", "In", "In", "In", "As", "As", "As", "As", "Al", "Al", "Al", "Al", "As", "As", "As", "As", "In", "In", "In", "In", "Ag", "Ag", "Ag", "Ag", "Ag", "Ag", "Ag", "Ag", "Ag", "Ag", "Ag", "Ag", "Ag", "Ag", "Ag", "Ag", "Ag", "Ag", "Ag", "Ag", "Ag", "Ag", "Ag", "Ag", "Ag", "Ag", "Ag", "Ag", "Ag", "Ag", "Ag", "Ag", "Ag", "Ag", "Ag", "Ag"], "cartesian_positions_angstrom": [[0.078, 6.253, -14.035], [0.066, 0.709, -14.029], [4.219, 0.712, -14.026], [4.205, 6.253, -14.046], [4.221, 3.482, -14.026], [0.066, 3.484, -14.029], [2.15, 7.641, -12.568], [2.153, 4.861, -12.571], [6.292, 7.633, -12.628], [6.294, 4.866, -12.626], [6.31, 2.096, -12.521], [2.14, 2.096, -12.537], [4.284, 0.584, -11.093], [4.279, 3.611, -11.091], [0.013, 0.548, -11.098], [0.02, 3.643, -11.099], [2.055, 6.248, -10.198], [6.216, 6.25, -10.247], [7.985, 2.081, -8.696], [4.52, 2.08, -8.681], [8.281, 6.238, -8.583], [4.155, 6.239, -8.587], [2.105, 2.087, -9.714], [-0.013, 0.044, -7.264], [-0.014, 4.123, -7.266], [4.18, 8.347, -7.256], [4.181, 4.128, -7.261], [6.241, 0.0, -5.892], [6.24, 4.156, -5.893], [2.081, 0.016, -5.926], [2.081, 4.141, -5.928], [6.233, 6.233, -4.298], [6.233, 2.078, -4.298], [2.078, 6.233, -4.298], [2.078, 2.078, -4.298], [0.0, 6.233, -2.695], [0.0, 2.078, -2.695], [4.156, 6.233, -2.695], [4.156, 2.078, -2.695], [0.0, 0.0, -1.348], [0.0, 4.156, -1.348], [4.156, 8.311, -1.348], [4.156, 4.156, -1.348], [6.233, 0.0, 0.0], [6.233, 4.156, 0.0], [2.078, 0.0, 0.0], [2.078, 4.156, 0.0], [6.233, 6.233, 1.603], [6.233, 2.078, 1.603], [2.078, 6.233, 1.603], [2.078, 2.078, 1.603], [0.0, 6.233, 3.206], [0.0, 2.078, 3.206], [4.156, 6.233, 3.206], [4.156, 2.078, 3.206], [0.0, 0.0, 4.554], [0.0, 4.156, 4.554], [4.156, 8.311, 4.554], [4.156, 4.156, 4.554], [6.233, -0.006, 5.901], [6.233, 4.15, 5.906], [2.078, -0.006, 5.901], [2.078, 4.15, 5.906], [2.074, 6.23, 7.507], [2.074, 2.069, 7.507], [6.23, 6.23, 7.507], [6.23, 2.069, 7.507], [8.309, 6.233, 9.121], [4.153, 2.059, 9.121], [4.153, 6.233, 9.121], [8.308, 2.059, 9.121], [8.308, 4.146, 10.445], [4.153, 4.146, 10.445], [8.309, 8.301, 10.488], [4.154, 8.301, 10.488], [2.074, 4.136, 11.805], [6.23, 4.136, 11.805], [2.075, 8.293, 11.856], [6.231, 8.293, 11.857], [2.071, 6.178, 13.48], [6.227, 6.178, 13.48], [2.072, 2.093, 13.481], [6.228, 2.093, 13.482], [4.148, 4.15, 14.873], [8.304, 4.15, 14.873], [4.15, 6.918, 15.184], [8.306, 6.918, 15.184], [4.151, 1.383, 15.191], [8.307, 1.383, 15.191], [6.228, 5.52, 16.482], [2.072, 5.521, 16.482], [2.073, 2.779, 16.486], [6.229, 2.78, 16.486], [6.229, -0.006, 16.576], [2.074, -0.006, 16.577], [8.308, 4.15, 17.936], [4.151, 4.15, 17.935], [4.15, 6.922, 18.06], [8.306, 6.922, 18.059], [4.151, 1.379, 18.064], [8.307, 1.379, 18.064], [2.073, 5.529, 19.458], [6.229, 5.528, 19.456], [2.073, 8.305, 19.53], [6.228, 8.305, 19.526], [2.073, 2.77, 19.46], [6.229, 2.771, 19.459], [8.307, 6.916, 20.978], [4.15, 6.916, 20.979], [8.307, 1.38, 20.979], [4.15, 1.381, 20.98], [8.31, 4.148, 20.921], [4.148, 4.149, 20.918], [6.229, 8.303, 22.454], [2.074, 8.303, 22.461], [6.23, 2.77, 22.415], [2.073, 2.765, 22.427], [6.23, 5.525, 22.414], [2.072, 5.53, 22.426]]}, "structure_relaxed_in_r2scan": {"lattice_angstrom": [[8.311, 0.0, 0.0], [0.0, 8.311, 0.0], [-0.067, -2.104, 37.905]], "species": ["Ag", "Ag", "Ag", "Ag", "Ag", "Ag", "Ag", "Ag", "Ag", "Ag", "Ag", "Ag", "Ag", "Ag", "Ag", "Ag", "In", "In", "As", "As", "As", "As", "In", "Al", "Al", "Al", "Al", "As", "As", "As", "As", "In", "In", "In", "In", "As", "As", "As", "As", "Al", "Al", "Al", "Al", "As", "As", "As", "As", "In", "In", "In", "In", "As", "As", "As", "As", "Al", "Al", "Al", "Al", "As", "As", "As", "As", "In", "In", "In", "In", "As", "As", "As", "As", "Al", "Al", "Al", "Al", "As", "As", "As", "As", "In", "In", "In", "In", "Ag", "Ag", "Ag", "Ag", "Ag", "Ag", "Ag", "Ag", "Ag", "Ag", "Ag", "Ag", "Ag", "Ag", "Ag", "Ag", "Ag", "Ag", "Ag", "Ag", "Ag", "Ag", "Ag", "Ag", "Ag", "Ag", "Ag", "Ag", "Ag", "Ag", "Ag", "Ag", "Ag", "Ag", "Ag", "Ag"], "cartesian_positions_angstrom": [[0.085, 6.252, -14.035], [0.065, 0.712, -14.027], [4.219, 0.713, -14.024], [4.198, 6.252, -14.039], [4.219, 3.478, -14.024], [0.065, 3.48, -14.027], [2.146, 7.649, -12.569], [2.146, 4.853, -12.573], [6.295, 7.639, -12.627], [6.296, 4.861, -12.627], [6.306, 2.096, -12.535], [2.141, 2.096, -12.536], [4.268, 0.616, -11.133], [4.265, 3.576, -11.131], [0.024, 0.596, -11.136], [0.028, 3.594, -11.135], [2.054, 6.247, -10.219], [6.217, 6.248, -10.262], [7.948, 2.08, -8.7], [4.554, 2.08, -8.685], [8.278, 6.237, -8.589], [4.158, 6.237, -8.595], [2.105, 2.086, -9.681], [-0.017, 0.044, -7.267], [-0.017, 4.117, -7.268], [4.181, 8.349, -7.263], [4.182, 4.124, -7.265], [6.238, -0.002, -5.883], [6.238, 4.158, -5.884], [2.081, 0.012, -5.925], [2.081, 4.144, -5.926], [6.233, 6.233, -4.298], [6.233, 2.078, -4.298], [2.078, 6.233, -4.298], [2.078, 2.078, -4.298], [0.0, 6.233, -2.695], [0.0, 2.078, -2.695], [4.156, 6.233, -2.695], [4.156, 2.078, -2.695], [0.0, 0.0, -1.348], [0.0, 4.156, -1.348], [4.156, 8.311, -1.348], [4.156, 4.156, -1.348], [6.233, 0.0, 0.0], [6.233, 4.156, 0.0], [2.078, 0.0, 0.0], [2.078, 4.156, 0.0], [6.233, 6.233, 1.603], [6.233, 2.078, 1.603], [2.078, 6.233, 1.603], [2.078, 2.078, 1.603], [0.0, 6.233, 3.206], [0.0, 2.078, 3.206], [4.156, 6.233, 3.206], [4.156, 2.078, 3.206], [0.0, 0.0, 4.554], [0.0, 4.156, 4.554], [4.156, 8.311, 4.554], [4.156, 4.156, 4.554], [6.233, -0.004, 5.908], [6.233, 4.152, 5.915], [2.078, -0.004, 5.905], [2.078, 4.152, 5.914], [2.076, 6.235, 7.512], [2.076, 2.068, 7.512], [6.232, 6.234, 7.515], [6.232, 2.069, 7.515], [8.312, 6.238, 9.118], [4.152, 2.057, 9.118], [4.152, 6.238, 9.118], [8.312, 2.057, 9.118], [8.312, 4.147, 10.444], [4.154, 4.147, 10.444], [8.31, 8.303, 10.507], [4.156, 8.303, 10.507], [2.077, 4.144, 11.811], [6.233, 4.143, 11.795], [2.077, 8.3, 11.878], [6.233, 8.299, 11.879], [2.078, 6.178, 13.507], [6.232, 6.168, 13.499], [2.078, 2.109, 13.507], [6.233, 2.117, 13.5], [4.154, 4.15, 14.866], [8.31, 4.15, 14.868], [4.158, 6.915, 15.195], [8.307, 6.915, 15.194], [4.158, 1.386, 15.198], [8.307, 1.386, 15.198], [6.232, 5.519, 16.483], [2.077, 5.519, 16.494], [2.077, 2.781, 16.496], [6.232, 2.781, 16.484], [6.232, -0.006, 16.576], [2.078, -0.006, 16.574], [8.305, 4.15, 17.956], [4.159, 4.15, 17.955], [4.157, 6.924, 18.077], [8.308, 6.924, 18.075], [4.157, 1.375, 18.079], [8.308, 1.375, 18.077], [2.077, 5.533, 19.451], [6.233, 5.534, 19.453], [2.077, 8.305, 19.539], [6.233, 8.305, 19.534], [2.077, 2.765, 19.452], [6.233, 2.764, 19.454], [8.309, 6.916, 20.972], [4.156, 6.916, 20.973], [8.308, 1.38, 20.973], [4.156, 1.38, 20.974], [8.315, 4.149, 20.906], [4.152, 4.149, 20.905], [6.231, 8.303, 22.432], [2.076, 8.303, 22.436], [6.232, 2.772, 22.403], [2.076, 2.759, 22.403], [6.232, 5.523, 22.404], [2.076, 5.535, 22.403]]}}], "notes_on_the_results": {"notes": ["the search could add or remove atoms at the chemical potentials given, as if from a reservoir, and the interface energy includes what that gained; had the two crystals been their only source, with pure elements left over or the alloy's proportions shifted, the same cells would give 0.89 J/m², or less if those elements reacted in turn", "along (001) this ordered alloy is a stack of pure planes, and the search tried only three of each face's four endings, so which parent compound's layer meets the contact, and a surplus of up to a plane, may come from that limit or from only a slight preference"]}, "run_times": ["structure search with the learned potential PET-MAD, 8 runs (119 to 159 atoms): 629 to 1,011 s each on 16 vCPUs (AMD EPYC).", "r²SCAN relaxation in our DFT code, 4 runs (119 to 159 atoms): 118 to 475 s each on 16 vCPUs (AMD EPYC, Intel Xeon).", "r²SCAN single point in our DFT code (127 atoms): 1,466 s on 16 vCPUs (AMD EPYC).", "r²SCAN single point in our DFT code (159 atoms): 289 s on 60 vCPUs (Intel Xeon).", "r²SCAN single point in our DFT code, 2 runs (119 to 121 atoms): 149 to 482 s each on 16 vCPUs (AMD EPYC, Intel Xeon)."]}